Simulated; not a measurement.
{"series": "Guests making the same hops into vacancies of amorphous Ru₇₂B₂₈, in which only the guest changes", "guest": "Mg", "host": "amorphous Ru₇₂B₂₈", "what": "One Mg atom on a site of Ru, hopping into a vacancy of that site's element beside it. A real glass needn't diffuse by vacancies, which can close up, above all when it's warm.", "method": "Plane-wave PAW DFT in our DFT code, in neutral cells at the host's own lattice, with a Gaussian smearing of 0.1 eV and no vibrational terms. r²SCAN relaxed the atoms to about 0.025 eV/Å, and ran climbing-image elastic bands to 0.06, at the one k-point (¼, ¼, ¼) and without the program's default test that a top has only one unstable direction. Its energies are single points with a search for lower electronic states, on a shifted 2×2×2 mesh, with a smooth cutoff centred on 510 eV, and are extrapolated to no smearing. PBEsol and RPBE have the same structures, scaled to the host's volume in that functional, with no relaxation or search of their own, so a very low barrier can come out negative. They start from r²SCAN's state, or for a foreign guest from V to Ni afresh, with a moment on it.", "search": "The learned potential PET-MAD-S 1.6 tried 24 random vacancies, each with up to three of its nearest like atoms. 24 stayed open at both ends of a hop with a barrier, and each took its easiest such hop. r²SCAN ran 12 of them for the host's own atom, and these are among those that it confirmed. So they aren't a fair sample of all its sites, and probably favour that atom over a guest. A guest starts from that atom's band. The potential also relaxed three bowed paths for it, and r²SCAN ran the lowest that went another way, if that was about as low. Other neighbours' hops, and the vacancy's way back round the guest, weren't tried.", "definitions": "The substitution energy is that of exchanging a host atom for the guest, with both elements as reservoirs. It and the binding count from any lower state to which the host relaxed once its atom was put back (host_settled_by_eV). A vacancy's formation energy is against its own element too. The binding is positive where the guest makes the vacancy cheaper to form. The barrier is the path's top over its start. The activation over the host's own atom is the guest's barrier, less that atom's on the same hop and less the binding. An element's reference is its crystal, relaxed in each functional: hexagonal close-packed Mg; hexagonal close-packed Ru. A rate is (kT/h) exp(−barrier/kT), with that prefactor assumed, for a guest that is already at the start. It ignores the hop back, and so is no rate of diffusion. Neighbours lie within 0.45 Å of the sum of the two covalent radii. Charges and volumes are Bader's, and are null where the program warned of unstable basins at or beside the guest, and for Be, whose charges proved erratic. Moments are Hirshfeld's, and in a host that is otherwise no magnet a small one on the cell alone may be an artefact. atoms_near lists those within 3.6 Å of the guest, by their x, y and z from it in Å. band is at the one k-point, and gives each image's distance of the guest from its start in Å, and its energy in eV. Of the other bands, an unfinished one was usually stopped as too high, so its top is no saddle, and one to no well ends under 0.05 eV below its top. band's_warnings are the program's own codes. estimated_change_at_a_relaxed_volume_eV comes from the pressures and the bulk modulus, and isn't included in any value.", "lab_check": "This missed its check. In 16 cases in Pd–Cu–Si and Fe–Ni–B glasses, changes between guests in the main method's mean activation over the host's own atom were set against those in measured activation energies of diffusion (as tabulated by Faupel et al., Rev. Mod. Phys., 2003). They were off by a mean of 0.92 eV, or 105% of their measured size, and 20 of the 45 over 0.3 eV had the right sign. No barrier, binding, substitution energy or vacancy's energy was checked by itself.", "known_errors": "Sites differ, and one guest's barriers in one host scatter by a median 60% of their mean. A missed path leaves a barrier too high. Twice as many bowed paths from another seed moved 48 barriers by a mean of 0.000 eV (0.0% of their mean size). Going from the one k-point to the mesh moved 1309 barriers of voids and vacancies by a mean of 0.05 eV (5% of their mean size), and a 3×3×3 mesh then moved 16 voids' barriers by a mean of 0.02 eV (1% of their mean size). VASP's r²SCAN, on the same structures, differed from 23 barriers by a mean of 0.005 eV (0.5% of their mean size). The test of a top's order left 13 voids' barriers unchanged, 12 of them in metallic glasses. Three more, in trial cells of nitrides, gave no comparison, as the repeat found a lower start. No larger cell was tried.", "the_host": {"cells": "3 periodic cells with no surface, chosen from four or five for a low energy and no strong Bragg peak, though so small a cell can be partly ordered or demixed. Learned potentials quenched them from the melt (NEP89, under 1 GPa, at about 10, 40 and 600 K/ps). The learned PET-MAD-S 1.6 annealed each briefly and kept whichever of 270 or more local disturbances, swaps of unlike atoms among them, lowered it, and r²SCAN relaxed it to about zero stress. Such a glass can still settle further, and a deposited film can be more porous, less pure or crystalline.", "atoms_in_a_cell": {"B": 30, "Ru": 78}, "in_r²SCAN_without_spin": {"density_g_cm3": 10.73, "one_cell's_rough_bulk_modulus_GPa": 310, "states_at_the_Fermi_level_per_eV_and_atom": 0.76, "mean_Bader_charges_e": {"B": -0.12, "Ru": 0.05}}}, "over_the_hops": {"on_Ru_sites": {"substitution_energy_eV": {"count": 4, "mean": {"r²SCAN": -0.14, "PBEsol": 0.06, "RPBE": -0.05}, "r²SCAN's_range": [-0.48, 0.24], "r²SCAN's_standard_error": 0.16, "methods'_agreement_beyond_0.05_eV": {"on_each_member's_sign": {"agree": 3, "disagree": 0, "too_close_to_tell": 1}, "on_each_pair's_order": {"agree": 6, "disagree": 0}}}, "binding_to_the_vacancy_eV": {"count": 1, "mean": {"r²SCAN": 0.2, "PBEsol": 0.22, "RPBE": 0.22}, "methods'_agreement_beyond_0.05_eV": {"on_each_member's_sign": {"agree": 1, "disagree": 0}}}, "barrier_eV": {"count": 1, "mean": {"r²SCAN": 0.34, "PBEsol": 0.24, "RPBE": 0.27}, "methods'_agreement_beyond_0.05_eV": {"on_each_member's_sign": {"agree": 1, "disagree": 0}}}, "activation_over_the_host's_own_atom_eV": {"count": 1, "mean": {"r²SCAN": -1.57, "PBEsol": -1.72, "RPBE": -1.52}, "methods'_agreement_beyond_0.05_eV": {"on_each_member's_sign": {"agree": 1, "disagree": 0}}}}}, "hops": [{"hop": 1, "cell": 1, "between_sites_of": "Ru", "no_barrier": "From both sites the guest relaxed to within 1 Å of one place, so it makes no hop between them.", "no_binding": "The guest's places with and without the vacancy are 1.5 Å apart, so the difference between two sites might count as binding.", "doubts": ["At the start, the guest lies over 1 Å from its place in the hop of the host's own atom."], "substitution_energy_eV": {"r²SCAN": 0.02, "PBEsol": 0.21, "RPBE": 0.1}, "barrier_of_the_host's_own_atom_eV": {"r²SCAN": 0.53, "PBEsol": 0.41, "RPBE": 0.45}, "vacancy's_formation_energy_with_no_guest_eV": {"r²SCAN": 1.32, "PBEsol": 1.59, "RPBE": 1.26}, "in_r²SCAN": {"with_no_vacancy": {"distance_from_the_site_Å": 0.1, "neighbours": {"B": {"count": 3, "shortest_Å": 2.25, "mean_Å": 2.33}, "Ru": {"count": 10, "shortest_Å": 2.61, "mean_Å": 2.79}}, "charge_e": 1.61, "volume_Å³": 4.6, "moment_μB": 0.0}, "at_the_start": {"neighbours": {"B": {"count": 1, "shortest_Å": 2.45, "mean_Å": 2.45}, "Ru": {"count": 9, "shortest_Å": 2.73, "mean_Å": 2.96}}, "charge_e": 1.64, "volume_Å³": 5.7, "moment_μB": 0.0, "atoms_near": "B 0.45 1.71 1.69; Ru -2.36 -1.27 -0.55; B -1.33 -2.18 1.04; Ru -0.78 1.44 -2.24; B 1.58 -1.90 -1.36; Ru -0.57 -1.42 -2.41; Ru 2.38 1.44 0.66; Ru 1.27 -0.44 2.53; B 0.41 -2.48 1.57; B -1.63 2.48 -0.55; Ru 0.51 3.01 -0.07; Ru 2.27 -1.98 0.61; Ru -0.11 -3.13 -0.45; Ru 2.04 1.75 -1.87; Ru -1.04 1.04 3.08; Ru 1.63 -0.52 -3.02; Ru -2.83 -0.41 1.99; Ru -3.28 1.15 -0.65; Ru 3.38 -0.40 -1.14"}}}, {"hop": 2, "cell": 1, "between_sites_of": "Ru", "no_barrier": "From both sites the guest relaxed to within 1 Å of one place, so it makes no hop between them.", "no_binding": "The guest's places with and without the vacancy are 1.0 Å apart, so the difference between two sites might count as binding.", "substitution_energy_eV": {"r²SCAN": -0.48, "PBEsol": -0.26, "RPBE": -0.38}, "barrier_of_the_host's_own_atom_eV": {"r²SCAN": 0.56, "PBEsol": 0.57, "RPBE": 0.46}, "vacancy's_formation_energy_with_no_guest_eV": {"r²SCAN": 1.85, "PBEsol": 2.08, "RPBE": 1.79}, "in_r²SCAN": {"with_no_vacancy": {"distance_from_the_site_Å": 0.3, "neighbours": {"B": {"count": 2, "shortest_Å": 2.43, "mean_Å": 2.48}, "Ru": {"count": 11, "shortest_Å": 2.57, "mean_Å": 2.8}}, "charge_e": 1.6, "volume_Å³": 4.8, "moment_μB": 0.0}, "at_the_start": {"neighbours": {"B": {"count": 2, "shortest_Å": 2.41, "mean_Å": 2.53}, "Ru": {"count": 8, "shortest_Å": 2.7, "mean_Å": 2.92}}, "charge_e": 1.64, "volume_Å³": 5.6, "moment_μB": 0.0, "atoms_near": "B -1.50 -1.10 -1.53; B 2.49 0.38 0.85; Ru -0.56 -0.68 2.55; B 1.74 -1.08 1.77; Ru 0.01 0.25 -2.73; Ru 1.78 2.00 -0.72; Ru 1.01 1.98 1.78; B -2.08 0.49 -1.98; Ru -1.59 -2.42 0.40; B 1.95 -0.24 -2.24; Ru -2.11 1.37 1.71; Ru -3.03 -0.36 -0.23; B 1.19 -2.97 -0.63; Ru 0.71 -2.86 1.45; Ru -0.16 -2.57 -2.12; Ru -2.27 2.36 -0.91; Ru 2.84 -1.86 0.14; Ru -0.49 3.49 0.25; B -0.55 1.39 3.24"}}}, {"hop": 3, "cell": 2, "between_sites_of": "Ru", "no_barrier": "The guest hardly rests at its start, as its path rises by under 0.05 eV, on the band or in the single points.", "no_binding": "The pair falls from its start with hardly any barrier, so that is no resting place.", "substitution_energy_eV": {"r²SCAN": -0.35, "PBEsol": -0.18, "RPBE": -0.25}, "barrier_of_the_host's_own_atom_eV": {"r²SCAN": 0.37, "PBEsol": 0.34, "RPBE": 0.35}, "vacancy's_formation_energy_with_no_guest_eV": {"r²SCAN": 1.36, "PBEsol": 1.6, "RPBE": 1.32}, "in_r²SCAN": {"with_no_vacancy": {"distance_from_the_site_Å": 0.1, "neighbours": {"B": {"count": 1, "shortest_Å": 2.34, "mean_Å": 2.34}, "Ru": {"count": 11, "shortest_Å": 2.52, "mean_Å": 2.75}}, "charge_e": 1.6, "volume_Å³": 4.7, "moment_μB": 0.0}, "at_the_start": {"neighbours": {"B": {"count": 1, "shortest_Å": 2.3, "mean_Å": 2.3}, "Ru": {"count": 9, "shortest_Å": 2.58, "mean_Å": 2.77}}, "charge_e": 1.61, "volume_Å³": 5.2, "moment_μB": 0.0, "atoms_near": "B -1.89 0.98 -0.86; Ru -0.32 -2.22 1.29; Ru 1.73 -2.01 -0.33; Ru -0.15 2.09 -1.67; Ru 2.19 0.45 -1.49; Ru 1.65 -0.56 2.08; Ru -2.54 -0.33 0.96; Ru -1.59 2.24 0.79; B 0.21 0.26 -2.85; Ru 2.09 1.89 0.64; B -2.60 -0.61 -1.15; Ru 0.50 1.80 2.53; B -1.71 1.07 2.49; Ru -0.71 -0.45 3.41; Ru -1.99 0.49 -2.92"}}}, {"hop": 4, "cell": 3, "between_sites_of": "Ru", "doubts": ["Some of these results are doubtful; see the notes after them."], "barrier_eV": {"r²SCAN": 0.34, "PBEsol": 0.24, "RPBE": 0.27}, "end_over_start_eV": {"r²SCAN": -0.18, "PBEsol": -0.39, "RPBE": -0.2}, "substitution_energy_eV": {"r²SCAN": 0.24, "PBEsol": 0.45, "RPBE": 0.32}, "binding_to_the_vacancy_eV": {"r²SCAN": 0.2, "PBEsol": 0.22, "RPBE": 0.22}, "activation_over_the_host's_own_atom_eV": {"r²SCAN": -1.57, "PBEsol": -1.72, "RPBE": -1.52}, "barrier_of_the_host's_own_atom_eV": {"r²SCAN": 1.7, "PBEsol": 1.74, "RPBE": 1.56}, "vacancy's_formation_energy_with_no_guest_eV": {"r²SCAN": 1.11, "PBEsol": 1.45, "RPBE": 1.13}, "log10_of_the_hop's_rate_per_s": {"100 °C": {"r²SCAN": 8.4, "PBEsol": 9.6, "RPBE": 9.2, "spread": 1.2}, "400 °C": {"r²SCAN": 10.6, "PBEsol": 11.3, "RPBE": 11.1, "spread": 0.7}}, "in_r²SCAN": {"with_no_vacancy": {"distance_from_the_site_Å": 0.1, "neighbours": {"B": {"count": 4, "shortest_Å": 2.33, "mean_Å": 2.37}, "Ru": {"count": 10, "shortest_Å": 2.51, "mean_Å": 2.76}}, "charge_e": 1.62, "volume_Å³": 4.5, "moment_μB": 0.0}, "at_the_start": {"neighbours": {"B": {"count": 3, "shortest_Å": 2.26, "mean_Å": 2.33}, "Ru": {"count": 9, "shortest_Å": 2.54, "mean_Å": 2.8}}, "charge_e": 1.62, "volume_Å³": 4.9, "moment_μB": 0.0, "atoms_near": "B -1.04 0.72 -1.87; B 1.75 1.29 0.85; B 0.07 -1.41 1.94; Ru -1.92 -0.61 1.54; Ru 0.44 2.13 -1.40; Ru 2.18 -0.71 1.39; Ru 1.32 -2.05 -1.19; Ru -0.78 -2.68 0.31; Ru -2.35 -1.00 -1.17; Ru 2.65 0.70 -0.98; Ru -0.02 2.64 1.49; B 1.70 -0.48 -2.50; Ru -0.03 0.41 3.09; B -1.54 2.47 -2.08"}, "at_the_top": {"neighbours": {"B": {"count": 2, "shortest_Å": 2.39, "mean_Å": 2.53}, "Ru": {"count": 6, "shortest_Å": 2.51, "mean_Å": 2.82}}, "charge_e": 1.62, "volume_Å³": 5.8, "moment_μB": 0.0, "atoms_near": "B 0.60 0.56 -2.25; Ru -1.04 -1.36 1.83; Ru 1.70 1.72 -0.89; B -0.40 1.95 -1.76; Ru -1.71 -1.90 -0.85; B 2.50 0.66 1.02; Ru 0.85 2.05 1.77; B 1.05 -1.93 1.87; Ru -1.54 0.24 -2.65; Ru -1.58 0.94 2.66; B -2.97 1.37 0.84; Ru -0.13 3.39 -0.23; Ru 0.83 -0.25 3.33; Ru 0.07 -3.40 0.64; Ru 2.13 -2.65 -0.84; B 2.53 -1.19 -2.21"}, "moving_most_across_the_top": "the guest", "at_the_end": {"neighbours": {"B": {"count": 3, "shortest_Å": 2.34, "mean_Å": 2.39}, "Ru": {"count": 11, "shortest_Å": 2.68, "mean_Å": 2.87}}, "charge_e": 1.63, "volume_Å³": 5.0, "moment_μB": 0.0}, "jump_Å": 2.37, "neighbours_left_behind": 7, "other_atoms_that_moved_over_1_Å": [], "band": [[0.0, 0.0], [0.1, 0.04], [0.3, 0.11], [0.6, 0.18], [1.1, 0.38], [1.7, 0.2], [2.2, 0.01], [2.3, -0.13], [2.4, -0.04], [2.4, 0.04], [2.4, -0.08]], "band's_warnings": ["neb_end_point"], "moved_with_spin": false, "rise_in_the_cell's_pressure_from_start_to_top_GPa": 0.49, "estimated_change_at_a_relaxed_volume_eV": {"barrier": 0.0}}, "notes_on_the_results": {"doubts": ["At the start, a host atom lies over 1 Å from its place in the hop of the host's own atom."]}}], "run_times": ["r²SCAN relaxations and elastic bands in our DFT code, for a hop into a vacancy, 4 runs (107 atoms): 33 to 49 s each on one H200.", "searches for lower electronic states, and single points in r²SCAN, PBEsol and RPBE, in our DFT code, 4 runs (107 atoms): 2,518 to 3,201 s each on 16 vCPUs (AMD EPYC, Intel Xeon).", "a search for paths on the learned potential PET-MAD-S 1.6, 4 runs (107 atoms): 64 to 950 s each on 4 vCPUs (AMD EPYC, Intel Xeon).", "r²SCAN relaxations and elastic bands in our DFT code, for a hop into a vacancy, 4 runs (107 atoms): 21 to 50 s each on one H100.", "searches for lower electronic states, and single points in r²SCAN, PBEsol and RPBE, in our DFT code, 9 runs (107 to 108 atoms): 31 to 99 s each on one H100.", "r²SCAN relaxations in our DFT code, of a guest on the host's site, 4 runs (108 atoms): 122 to 226 s each on 8 vCPUs (AMD EPYC 9755).", "r²SCAN relaxation of an element's crystal in our DFT code, 2 runs (2 atoms): 7 to 12 s each on 8 vCPUs (AMD EPYC).", "PBEsol relaxation of an element's crystal in our DFT code, 2 runs (2 atoms): 6 to 9 s each on 8 vCPUs (AMD EPYC).", "RPBE relaxation of an element's crystal in our DFT code, 2 runs (2 atoms): 7 to 8 s each on 8 vCPUs (AMD EPYC).", "searches for lower electronic states, and single points in r²SCAN, PBEsol and RPBE, in our DFT code, 2 runs (108 atoms): 33 to 41 s each on one H200."]}